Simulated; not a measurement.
{"formula": "EuSn5I12", "space_group": "C2/m", "property": "relaxed structure and formation energy", "method": {"name": "r²SCAN+rVV10", "program": "our DFT code", "known_error": "On layered crystals in our tests, it missed measured formation enthalpies by 0.08 eV per atom and volumes by 1.9% on average. Its competing phases and elements may have used any of our builds. Put on one zero, their energies agreed within 0.13 meV per atom in nine of ten, but about one magnetic run in fifty ended in another state."}, "notes": ["A learned potential took the relaxation's first steps, and DFT finished it. No distortion of lower symmetry was looked for, except any that an order of spins or orbitals brings, so the crystal may be unstable against one.", "The values with spin–orbit coupling rest on a further run, with no atom moved and the spins started along c. All the others leave it out. In our tests on six compounds, our DFT code and VASP differed by 0.01 eV per atom on average in the coupling's effect on the formation energy.", "The hull is built from a list of measured and predicted phases of these elements, in the same method. Most of those were relaxed by a learned potential and then loosely by DFT, which in a few left the potential's cell as it was.", "A label such as Sn1 counts that element's sites, in the structure's order.", "r²SCAN can make the volume of a compound of divalent Eu 5% too small.", "Its band edges weren't searched for again with spin–orbit coupling, so its gap with that may be too wide. Its two gaps alone don't show whether spin–orbit coupling has inverted the bands.", "With spin–orbit coupling a gap in r²SCAN+rVV10 is usually too narrow, unless the bands are inverted, so it needn't be nearer the real one than the gap without.", "r²SCAN+rVV10 can choose the wrong magnetic order, or give one to a crystal that really has none."], "caution": "Some of these results are doubtful; see the notes after them.", "structure": {"cell": {"a": 7.808, "b": 13.525, "c": 14.294, "beta": 79.5}, "sites": [["Eu", "2a", 0, 0, 0], ["Sn", "2d", 0, 0.5, 0.5], ["Sn", "4g", 0, 0.3333, 0], ["Sn", "4h", 0, 0.1668, 0.5], ["I", "4i", 0.2098, 0, 0.3691], ["I", "4i", 0.3815, 0, 0.8681], ["I", "8j", 0.2107, 0.3336, 0.3688], ["I", "8j", 0.1247, 0.1688, 0.132]], "relaxed_in": "r²SCAN+rVV10", "before_relaxation": {"source": "a guess, made by putting other elements into another crystal's structure, and relaxing or resizing it with learned potentials", "space_group": "C2/m", "cell": {"a": 8, "b": 13.893, "c": 15.315, "beta": 90.02}, "sites": [["Eu", "2a", 0, 0, 0], ["Sn", "2d", 0, 0.5, 0.5], ["Sn", "4g", 0, 0.3334, 0], ["Sn", "4h", 0, 0.1667, 0.5], ["I", "4i", 0.1665, 0, 0.3817], ["I", "4i", 0.3379, 0, 0.8817], ["I", "8j", 0.1663, 0.3333, 0.3818], ["I", "8j", 0.1686, 0.1691, 0.118]]}}, "values": {"formation_energy_eV_per_atom": -0.743, "energy_above_hull_meV_per_atom": 2, "cohesive_energy_eV_per_atom": 2.81, "band_gap_eV": 0.55, "density_g_per_cm3": 5.08, "volume_Å3_per_atom": 41.23, "magnetic_order": "ferromagnetic", "kind_of_order_is_decided_in_this_method": false, "net_moment_μB_per_formula_unit": 7.0, "formation_energy_with_spin_orbit_eV_per_atom": -0.722, "band_gap_with_spin_orbit_eV": 0.18, "dimensions_of_bonding": 2, "is_polar": false, "nearest_neighbours_Å": {"Sn–I": 3.18, "Eu–I": 3.22}, "neighbours": {"Eu": "6 I at 3.22 Å [EuI₆ octahedron]", "Sn1, Sn2 and Sn3": "6 I at 3.18 to 3.19 Å [SnI₆ octahedron]", "I1 and I3": "3 Sn at 3.19 Å", "I2 and I4": "2 Sn at 3.18 Å and 1 Eu at 3.22 Å"}, "lowest_mixture_of_other_formulas": [{"formula": "SnI2", "space_group": "P3m1", "share_of_atoms": 0.833, "formation_energy_eV_per_atom": -0.523, "structure_is_by_analogy": true}, {"formula": "EuI2", "space_group": "Pnma", "share_of_atoms": 0.167, "formation_energy_eV_per_atom": -1.856, "structure_is_from": "the Materials Project"}], "energy_above_that_mixture_meV_per_atom": 2}, "notes_on_the_results": {"notes": ["Through its 6 I, Eu shares edges with 6 Sn. Through their 6 I, Sn1 and Sn3 each share edges with 6 Sn. Through its 6 I, Sn2 shares edges with 3 Eu and 3 Sn.", "The strongest bonds, judged by their lengths, form layers, and the shortest contact between those is I–I at 4.21 Å.", "The formation energy is relative to distorted bcc Eu (antiferromagnetic in r²SCAN+rVV10), grey Sn and solid I₂.", "Another structure of this formula, one built by analogy with a form of SrSn₅I₁₂, in space group C2/m too but with its atoms arranged differently, lies 6 meV per atom above the crystal.", "The magnetic order is undecided, since the lowest states are too close to rank with confidence. The spins lie 7.8 Å or more apart and hardly couple, so they would be paramagnetic at all but the lowest temperatures.", "Whether the band gap is direct is left open, since the calculated cell is nearly 3 copies of a smaller one, whose bands it folds together. r²SCAN puts europium's filled 4f states too high, so the real gap may be much wider than r²SCAN's."]}, "run_times": {"relaxation_and_ground_state": ["The learned potential PET-OMat, first guess at the structure, which DFT may not use (18 atoms): 6 s on 4 vCPUs (Intel Xeon).", "Our DFT code, r²SCAN+rVV10 single point, 16 runs (spin-polarised): from 8 s (18 atoms, 12 k-points) to 71 s (36 atoms, 16 k-points, light settings) on 16 vCPUs, summing to 6.7 min.", "Our DFT code, r²SCAN+rVV10 relaxation, 5 runs (spin-polarised): from 13 s (18 atoms, 30 k-points, 2 steps) to 1.9 min (36 atoms, 40 k-points, 2 steps) on 16 vCPUs, summing to 3.6 min.", "Our DFT code, r²SCAN+rVV10 single point with band energies, 3 runs (18 atoms, spin-polarised): from 28 s (24 k-points, bands at 11 k-points) to 1.9 min (80 k-points, bands at 68 k-points) on 16 vCPUs (Intel Xeon), summing to 4.3 min.", "Our DFT code, r²SCAN+rVV10+SOC single point with band energies (18 atoms, 24 k-points, bands at 11 k-points): 82 s on 16 vCPUs (Intel Xeon).", "Together these used 4.3 vCPU-hours."]}}